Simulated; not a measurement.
{"formula": "ScNiPt2", "space_group": "I4/mmm", "property": "optical response and colour of a metal", "method": {"name": "r²SCAN", "program": "dft", "known_error": "In our tests on 21 metals, its reflectance near 633 nm missed the measured one by 4 percentage points in the median, but by 19 to 28 in copper, TiN and AuAl₂, and in an earlier test by 38 in VN."}, "notes": ["The spectrum is that of independent particles, without local fields or spin–orbit coupling. The free electrons' damping isn't calculated, but taken as 0.1 eV. The transitions between bands are smeared by 0.1 eV, and their lifetimes, which would smooth peaks and dips, are left out.", "A reflectance is a flat surface's at normal incidence, and the colour is that of its mirror reflection in daylight. They and ε are means over polarisations. The film is free-standing and has that mean ε, and the sunlight is AM1.5G. The sphere is far smaller than the wavelength, and a value for a range is a mean over photon energy.", "These are the figures of the magnetic order that is given, and can change much with that order. The plasma energy and colour can be far off if the moments are false.", "The lowest plasmon is taken as the first energy at which ε₁ rises through zero with an ε₂ under 2, or under 5 if that zero is sharp. The strongest peak of energy loss can lie far higher. Over 8 eV ε₁ often grazes zero, so the plasmon can be many eV wide, and another zero could have counted. Its energy hasn't been tested against measurement.", "The remaining notes are on the crystal's structure and ground state.", "r²SCAN can give a metal moments that are too large, or that the real one lacks, and can choose the wrong order."], "caution": "The crystal's structure or ground state is in some doubt; see the notes after the results.", "values": {"unscreened_plasma_energy_of_free_electrons_eV": 4.5, "polarisation_of_plasmon_and_onset": "across c", "lowest_plasmon_eV": 11.89, "interband_onset_eV": null, "reflectance_percent": {"450 nm": 54, "550 nm": 56, "633 nm": 54, "650 nm": 54}, "permittivity_at_633_nm": {"ε1": 4.8, "ε2": 23}, "interband_ε2": {"0.5 eV": 31, "0.75 eV": 26, "1 eV": 25, "1.25 eV": 27, "1.5 eV": 29, "2 eV": 23, "3 eV": 19, "5 eV": 9.1}, "colour_CIELAB": {"L*": 79, "a*": -2, "b*": 1, "C*": 2}, "sunlight_absorbed_by_an_opaque_piece_percent": 43, "daylight_through_a_10_nm_film_percent": 18, "width_of_hyperbolic_range_eV": null, "absorption_of_a_small_sphere_in_water_um2_per_um3": {"400 to 700 nm": 12, "700 to 1350 nm": 4.5}, "mean_interband_ε2_from_800_to_2500_nm": 27}, "structure": {"cell": {"a": 3.963, "c": 7.658}, "sites": [["Sc", "2a", 0, 0, 0], ["Ni", "2b", 0, 0, 0.5], ["Pt", "4d", 0, 0.5, 0.25]], "relaxed_in": "r²SCAN", "starting_structure": "a calculated one from the Alexandria database"}, "ground_state": {"method": "r²SCAN", "program": "dft", "energy_above_hull_meV_per_atom": 108, "magnetic_order": "ferromagnetic", "kind_of_order_is_decided_in_this_method": false}, "notes_on_the_results": {"notes": ["The free electrons' plasma energy is 4.50 eV (4.7 across c and 4.2 along c). The plasmon is given for light polarised across c, where the crystal conducts best. That polarisation's ε₁ first rises through zero at 0.94 eV, but with an ε₂ of 26 that is too damped to count as a plasmon. The lowest zero that is sharp, or has little loss, is the plasmon at 11.89 eV.", "For light polarised across c, the ε₂ of the transitions between bands is already over 1 at 0.3 eV, the lowest energy that is looked at, so no onset is given. A clear window, in which it stays under 1 just above the plasmon, is looked for only where the plasmon lies under 5 eV.", "At 633 nm, depending on the polarisation, it reflects 52% across c and 56% along c, a contrast of 4 points.", "The absorption of a small sphere of it in water has no strong, clear peak between 0.5 and 5 eV, but rises to 59 μm² per μm³ by 5 eV. The sphere's plasmon needs ε₁ near −3.5 and a small ε₂.", "From 2.74 eV to 3.57 eV, ε₁ is negative for one polarisation and positive for another, and that is the widest of several such stretches. But to count as hyperbolic it has to be larger in size than ε₂ in both, and no such range is 0.05 eV wide. Within that stretch it comes nearest at 3.17 eV, where ε is −6.0 + 18i across c and 5.9 + 13i along c.", "The order of its spins splits polarisations that the structure makes alike, so its contrast between polarisations and any hyperbolic range may owe something to that order, and aren't given as values.", "The remaining notes are on the crystal's structure and ground state.", "The crystal lies 108 meV per atom above another structure of this formula, one from OQMD in space group P4/mmm.", "The magnetic order is undecided, since the lowest states are too close to rank with confidence."]}, "run_times": {"this_property": ["r²SCAN single point with independent-particle optics (4 atoms, 3,456 k-points, 74 bands, k·p interpolation between the k-points, spin-polarised): 82 s on 16 vCPUs (Intel Xeon)."]}}